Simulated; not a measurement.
{"formula": "BaPtZn3", "space_group": "Imma", "property": "plasma frequency and Fermi velocity", "method": {"name": "r²SCAN", "program": "The DFT code and BoltzTraP2 26.3.1", "known_error": "In our tests on 28 metals, its plasma frequencies missed the measured ones by 13% in the median and were mostly too high, most of all in the magnets Fe and FeSn, at 1.7 and 2.6 times the measured."}, "notes": ["BoltzTraP2 interpolated the bands from 3014 irreducible k-points. The sums over the Fermi surface are at 300 K, without spin–orbit coupling. The plasma frequency is Drude's, unscreened. All electrons are taken to have one mean free path λ, which isn't calculated. Correlations that make electrons heavier are left out."], "structure": {"cell": {"a": 6.462, "b": 9.587, "c": 7.261}, "sites": [["Ba", "4e", 0, 0.25, 0.4098], ["Pt", "4a", 0, 0, 0], ["Zn", "4e", 0, 0.25, 0.9124], ["Zn", "8g", 0.25, 0.5513, 0.25]], "relaxed_in": "r²SCAN", "starting_structure": "a calculated one from the Open Quantum Materials Database"}, "values": {"plasma_frequency_eV": 2.74, "rms_fermi_velocity_1e5_m_per_s": 3.21, "resistivity_times_mean_free_path_1e-16_ohm_m2": 23.6, "lowest_plasma_frequency_eV": 2.26, "highest_plasma_frequency_eV": 3.02, "resistivity_times_mean_free_path_along_best_axis_1e-16_ohm_m2": 18.5, "resistivity_times_mean_free_path_along_worst_axis_1e-16_ohm_m2": 35.1}, "ground_state": {"method": "r²SCAN", "program": "dft", "energy_above_hull_meV_per_atom": 0, "magnetic_order": "none"}, "notes_on_the_results": {"notes": ["The plasma frequency is 3.02 eV along c, 2.89 along b and 2.26 along a, with a root mean square of 2.74. On their own k-mesh, these sums have 0.63 states per eV and atom at the Fermi level.", "The resistivity times λ is 18.5 × 10⁻¹⁶ Ω m² along c, 22.5 along b and 35.1 along a, with a harmonic mean of 23.6."]}, "run_times": {"this_property": ["r²SCAN single point with band energies, 10 runs (10 atoms, 192 k-points): from 10 s (bands at 64 k-points) to 49 s (bands at 1,507 k-points) on 16 vCPUs (AMD EPYC), summing to 4.8 min.", "BoltzTraP2, band interpolation and Boltzmann transport, 5 runs (10 atoms, 4 bands): from 4 s (64 irreducible k-points) to 73 s (3,014 irreducible k-points) on 4 vCPUs (AMD EPYC), summing to 95 s.", "Together these used 83 vCPU-minutes."]}}